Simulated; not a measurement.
{"formula": "Cu2CoSn3S8", "space_group": "R-3m", "property": "surface energy and work function", "of": {"face": "(0 1 -1 2)", "terminations": ["S, with Sn2S2 at 0.17 Å beneath it as cut", "Cu, with CoSnS4 at 1.19 Å beneath it as cut"]}, "method": {"name": "r²SCAN on a slab", "program": "dft", "known_error": "In our r²SCAN tests on four faces of Fe and Ni, work functions were 0.25 to 1.0 eV too low, and Fe's mean surface energy matched measurement; other magnets' are untested."}, "notes": ["The slab was started in the crystal's magnetic order, and no other was tried at the face.", "The surface stress is rough: in our test on one face of a metal, it went from 0.8 to 1.9 N/m with the mesh and the thickness.", "The moments are sizes, for each element's outermost atoms, however deep those lie. Each is within a sphere whose radius is about 0.4 of its atom's shortest bond, so a change in that bond at the face changes the value by that alone.", "The cut breaks 5.7 Sn–S (2.56 to 2.59 Å), 3.8 Cu–S (2.31 to 2.34 Å) and 1.9 Co–S (2.40 Å) bonds per nm², for the two new faces together.", "The slab's two sides differ, so its energy and stress are their means, and any pair of numbers is in the order of the terminations.", "The slab is bare and stoichiometric. A learned potential (PET-OMat) chose its cut and starting positions, from which r²SCAN relaxed it, with its middle held. A reconstruction may have been missed, and no other thickness was tried.", "The values leave out spin–orbit coupling.", "The remaining notes are on the crystal's structure and ground state.", "Without a U, r²SCAN can turn an insulating sulfide or selenide with moments into a metal, as r²SCAN did GaV₄S₈ in our tests, though most such metals had no gap in HSE06 either.", "r²SCAN can give a metal moments that are too large, or that the real one lacks, and can choose the wrong order."], "caution": "Some of these results are doubtful; see the notes after them.", "structure": {"cell": {"a": 7.297, "c": 17.676}, "sites": [["Cu", "6c", 0, 0, 0.3844], ["Co", "3a", 0, 0, 0], ["Sn", "9d", 0.5, 0, 0.5], ["S", "6c", 0, 0, 0.2519], ["S", "18h", 0.1548, 0.8452, 0.0791]], "relaxed_in": "r²SCAN", "starting_structure": "a calculated one from the Materials Project", "slab": {"atoms": 28, "thickness_A": 10.3, "surface_cell": {"a": 7.24, "b": 7.3, "gamma": 90.0}}}, "values": {"mean_surface_energy_J_per_m2": 0.5, "work_function_eV": null, "mean_tensile_surface_stress_averaged_over_directions_N_per_m": 1.4, "outer_atoms_move_out_from_slab_middle_A": [{"S": 0.07}, {"Cu": -0.83}], "moment_within_spheres_of_topmost_atoms_μB": [{"Co": 1.2}, {"Co": 1.06}], "their_moment_within_spheres_in_the_crystal_μB": [{"Co": 1.2}, {"Co": 1.2}]}, "ground_state": {"method": "r²SCAN", "program": "dft", "energy_above_hull_meV_per_atom": 2, "magnetic_order": "ferromagnetic"}, "notes_on_the_results": {"notes": ["The crystal has next to no gap, but the slab has one of 0.20 eV, and its Fermi level is taken at the middle of that. So its levels are unreliable, and aren't given as values.", "Another cut of this face gives 0.5 J/m², as the mean of its two sides.", "The remaining notes are on the crystal's structure and ground state.", "The Co ions lie on a symmetry axis and, by a rough count from the net moment, may have their d level partly filled. Uniform strains that split it led to no clearly lower state, but no run started from a Jahn–Teller distortion that alternates from ion to ion. So r²SCAN could have missed a gap that needs such a distortion, or an order of the orbitals or charges."]}, "run_times": {"this_property": ["The learned potential PET-OMat, first guess at the structure, which DFT may not use (14 atoms): 8 s on 4 vCPUs (AMD EPYC).", "The learned potential PET-OMat, screening and relaxations of candidate slabs, 3 runs (at most 96 atoms): from 77 s (1 face) to 4.8 min (13 faces) on 16 vCPUs, summing to 8.4 min.", "r²SCAN relaxation in a fixed cell, 6 runs (spin-polarised, cell with vacuum): from 89 s (28 atoms, 25 k-points, 9 steps) to 6.7 min (56 atoms, 15 k-points, 17 steps) on 16 vCPUs, summing to 20 min.", "r²SCAN single point, 10 runs: from 32 s (14 atoms, 704 k-points, spin-polarised) to 6.8 min (56 atoms, 32 k-points, spin-polarised, cell with vacuum) on 16 vCPUs, summing to 32 min.", "r²SCAN single point with band energies, 4 runs (cell with vacuum): from 69 s (28 atoms, 64 k-points, bands at 7 k-points, spin-polarised) to 4.7 min (28 atoms, 64 k-points, bands at 16 k-points, spin-polarised) on 16 vCPUs, summing to 12 min.", "Together these used 19 vCPU-hours.", "These runs were for 5 cuts of its faces together."]}}